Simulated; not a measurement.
{"what": "The passage of one Pd atom through monolayer 1H-MoS₂ with no defect.", "series": ["Metals through monolayer 1H-MoS₂ with no defect (the metal changes)", "Pd through monolayer 1H-MoS₂ with no defect, under biaxial tension (the strain changes)", "Pd through openings in monolayer 1H-MoS₂ (the opening changes)", "Pd through sheets with no defect (the sheet changes)"], "method": "Plane-wave PAW DFT in our DFT code, with a smooth cutoff about 450 eV, Gaussian smearing of 0.01 eV, a dipole correction and a search for lower electronic states at each minimum and top. Structures, and every value that names no other method, are from r²SCAN+rVV10 on Γ alone, at its own lattice constant. The values of HSE06+rVV10, rev-vdW-DF2, RPBE are single points at those structures, and not their own minima or saddles. HSE06's rVV10 has our DFT code's own fitted damping. RPBE has no dispersion. Each value under energies includes the change that r²SCAN+rVV10 gave on a Γ-centred 3×3 k-mesh. The periodic cell is neutral, with one guest, and the sheet free-standing, with no substrate, metal film or field. Energies are static, with no zero-point or thermal terms, and with collinear spin and no spin–orbit coupling.", "search": "The learned potential PET-MAD-S 1.6 proposed the structures: it dropped the atom on up to ten spots of each face (or of one, where they're alike) and put it at 16 random places in the sheet, all within 2.4 Å of the cell's middle, and relaxed 8 ways through, of which 2 had their minima relaxed in DFT. The minima and tops given here were then relaxed in r²SCAN+rVV10, with every atom free and the cell fixed, the tops by a climbing elastic band. The atom was also dropped on any of the usual sites that those lacked in r²SCAN+rVV10 itself. The path is the lowest over all those hops, which may be joined through copies by symmetry. Hops that looked far lower than the highest weren't climbed. No path was tried on which the atom stays behind in place of one of the sheet's, so a lower route may exist.", "lab_check": "The barriers are unchecked, as we found no measured one for a metal's passage through a known opening. Against related measurements, mostly on supported sheets or bulk crystals, r²SCAN+rVV10 missed two of our marks. Taking a top under the free atom's energy plus 0.3 eV as passable, it gave 4 of 5 reported outcomes (3 of them inferred with DFT's help), but not the only one that was blocked, Au at bilayer silica. For K on graphene it gave a binding 46% (0.46 eV) stronger, and a height just over 7% lower, than those on graphite, against marks of 25% and 7%. It met our marks on 6 bond lengths in graphene's holes (1.2% off on average; 4 are EXAFS fits of N-doped carbon powders) and on adatoms' sites and magnetism (5 of 6 right, but not Co's site).", "known_errors": "The search can miss a lower path or minimum. A second one, with other random starts and twice the effort, moved 5 of 58 random cases' barriers by over 0.1 eV: one down by 0.4 eV (53%), and four up by 8 to 14%. Another learned potential led DFT to a barrier over 0.1 eV lower in 2 of 27 (by 4 to 5%), and to such a deeper minimum in 1 of 28 (by 7% of its binding). Cells about twice as large moved 10 barriers by 0.05 eV on average (1.5% of their mean, but 45% of the smallest), and their binding energies by up to 7%, though the cases that depend most on the k-mesh weren't among them. In 4 cases VASP, on the same structures, differed by up to 0.02 eV in the barrier (at most 8%) and up to 0.13 eV in the binding energy (29% of that one).", "definitions": "A minimum counts if the guest has pulled none of the sheet's atoms from its place, or else only where no other was found. A landing is the lowest such one that an atom dropped from that side relaxed into, which can lie within the sheet, or at which the proposed paths stopped at over 2.1 Å from the middle on that side, if the way from there has the same top. A barrier is the path's top over that landing, so it leaves out the energy to get away again afterwards. The binding energy is the free atom's and the empty sheet's, less that of the deepest minimum that counts, which needn't lie on the path. A height is over the sheet's middle plane, as that lies about the atom. The solid metal is fcc Pd.", "doubts": ["Some of these results are doubtful; see the notes after them."], "empty_sheet": {"cell": "Mo27S54", "unstrained_lattice_constant_A": 3.172, "faces_are_alike": true, "widest_straight_channel_radius_to_the_nuclei_A": 1.83, "cell_moment_muB": {"r²SCAN+rVV10": 0.0, "HSE06+rVV10": 0.0, "rev-vdW-DF2": 0.0, "RPBE": 0.0}, "highest_filled_and_lowest_empty_level_from_the_upper_vacuum_eV": {"r²SCAN+rVV10": [-6.17, -4.39], "HSE06+rVV10": [-6.45, -4.27]}}, "free_atom_moment_muB": {"r²SCAN+rVV10": 0.0, "HSE06+rVV10": 0.0, "rev-vdW-DF2": 0.0, "RPBE": 0.0}, "outcome": "In r²SCAN+rVV10 the cell's moment is 0 μB at the upper landing and 2 at the top, so the barrier assumes that the spin changes freely on the way.", "energies": {"barrier_from_above_eV": {"r²SCAN+rVV10": 5.62, "HSE06+rVV10": 5.32, "rev-vdW-DF2": 5.55, "RPBE": 5.99}, "binding_energy_eV": {"r²SCAN+rVV10": 2.65, "HSE06+rVV10": 2.15, "rev-vdW-DF2": 2.34, "RPBE": 1.52}, "top_over_the_free_atom_eV": {"r²SCAN+rVV10": 2.97, "HSE06+rVV10": 3.17, "rev-vdW-DF2": 3.2, "RPBE": 4.46}, "deepest_minimum_over_the_solid_metal_eV": {"r²SCAN+rVV10": 1.79}, "top_over_the_solid_metal_eV": {"r²SCAN+rVV10": 7.41}}, "agreement": {"barrier_from_above": "The 4 functionals span 0.67 eV (12% of r²SCAN+rVV10's value), and agree on the sign.", "binding_energy": "The 4 functionals span 1.13 eV (43% of r²SCAN+rVV10's value), and agree on the sign.", "top_over_the_free_atom": "The 4 functionals span 1.49 eV (50% of r²SCAN+rVV10's value), and agree on the sign."}, "rates": {"about": "log₁₀ of the passages a second of an atom at the upper landing, by Arrhenius's law with an assumed, and not calculated, attempt frequency of 10¹³ per second. It leaves out getting away on the far side, and the atom's leaving by easier ways.", "at_100_C": {"r²SCAN+rVV10": -62.9, "HSE06+rVV10": -58.9, "rev-vdW-DF2": -62.0, "RPBE": -67.9, "spread_in_decades": 9.0}, "at_400_C": {"r²SCAN+rVV10": -29.1, "HSE06+rVV10": -26.8, "rev-vdW-DF2": -28.6, "RPBE": -31.8, "spread_in_decades": 5.0}}, "landing_from_above": {"height_A": 2.81, "nearest_neighbours_A": {"S": [2.32, 2.32, 2.32], "Mo": [2.8]}, "guest_hirshfeld_moment_muB": 0.0, "guest_bader_charge_e": 0.22, "largest_move_of_a_sheet_atom_A": 0.14, "cell_moment_muB": {"r²SCAN+rVV10": 0.0, "HSE06+rVV10": 0.0, "rev-vdW-DF2": 0.0, "RPBE": 0.0}, "highest_filled_and_lowest_empty_level_from_the_upper_vacuum_eV": {"r²SCAN+rVV10": [-5.8, -4.22], "HSE06+rVV10": [-6.15, -4.11]}}, "top_of_the_path": {"height_A": -0.3, "nearest_neighbours_A": {"S": [2.28, 2.32, 2.38], "Mo": [2.4, 2.58, 2.75, 3.09]}, "guest_hirshfeld_moment_muB": 0.37, "guest_bader_charge_e": 0.08, "sheet_bonds_opened": ["Mo–S from 2.40 to 3.85 Å", "Mo–S from 2.40 to 4.32 Å"], "sheet_bonds_made": ["Mo–S from 3.98 to 2.53 Å", "Mo–S from 3.98 to 2.51 Å"], "largest_move_of_a_sheet_atom_A": 1.52, "cell_moment_muB": {"r²SCAN+rVV10": 2.0, "HSE06+rVV10": 2.0, "rev-vdW-DF2": 0.0, "RPBE": 0.0}, "highest_filled_and_lowest_empty_level_from_the_upper_vacuum_eV": {"r²SCAN+rVV10": [-5.33, -5.13], "HSE06+rVV10": [-5.66, -4.91]}, "energy_of_bending_the_sheet_alone_eV": 7.19}, "path": {"about": "From above to below, in r²SCAN+rVV10, without the finer mesh. Energies count from the landing from above, and the images' include the smearing's entropy.", "steps": [{"minimum_eV": 0.0, "height_A": 2.81, "nearest_neighbours_A": {"S": [2.32, 2.32, 2.32], "Mo": [2.8]}}, {"hop": "climbed", "top_eV": 5.57, "images_height_A": [2.81, 2.16, 1.02, 0.45, -0.3, -0.73, -1.46, -2.35, -2.81], "images_eV": [0.0, 2.1, 4.88, 5.35, 5.57, 5.03, 4.09, 1.48, 0.0], "images_cell_moment_muB": [0.0, 0.0, 0.0, 0.0, 2.0, 0.0, 0.0, 0.0, 0.0]}, {"minimum_eV": 0.0, "height_A": -2.81, "nearest_neighbours_A": {"S": [2.32, 2.32, 2.32], "Mo": [2.8]}}], "higher_paths_tops_eV": [6.38]}, "structures": {"about": "Cartesian positions in Å, from r²SCAN+rVV10, of the guest and of 24 of the sheet's atoms about its way.", "cell": [[14.276, 8.242, 0.0], [-14.276, 8.242, 0.0], [0.0, 0.0, 17.0]], "empty": ["Mo 3.17 1.83 0.00", "S -3.17 3.66 1.56", "S -3.17 3.66 -1.56", "Mo 0.00 1.83 0.00", "S 1.59 0.92 1.56", "S 1.59 0.92 -1.56", "Mo -1.59 4.58 0.00", "S 0.00 3.66 1.56", "S 0.00 3.66 -1.56", "Mo 1.59 4.58 0.00", "S 3.17 3.66 1.56", "S 3.17 3.66 -1.56", "Mo -1.59 -0.92 0.00", "S 0.00 -1.83 1.56", "S 0.00 -1.83 -1.56", "Mo 1.59 -0.92 0.00", "S 3.17 -1.83 -1.56", "S -3.17 -1.83 1.56", "S -3.17 -1.83 -1.56", "S -4.76 0.92 1.56", "S -4.76 0.92 -1.56", "Mo -3.17 1.83 0.00", "S -1.59 0.92 1.56", "S -1.59 0.92 -1.56"], "landing_from_above": ["Pd 0.00 1.83 2.88", "Mo 3.19 1.83 0.02", "S -3.19 3.67 1.57", "S -3.17 3.66 -1.55", "Mo 0.00 1.83 0.09", "S 1.69 0.86 1.63", "S 1.56 0.93 -1.49", "Mo -1.60 4.59 0.02", "S 0.00 3.78 1.63", "S 0.00 3.64 -1.49", "Mo 1.60 4.59 0.02", "S 3.19 3.67 1.57", "S 3.17 3.66 -1.55", "Mo -1.59 -0.93 0.02", "S 0.00 -1.85 1.57", "S 0.00 -1.83 -1.55", "Mo 1.59 -0.93 0.02", "S 3.17 -1.83 -1.56", "S -3.19 -1.85 1.56", "S -3.17 -1.83 -1.56", "S -4.79 0.91 1.56", "S -4.75 0.92 -1.56", "Mo -3.19 1.83 0.02", "S -1.69 0.86 1.63", "S -1.56 0.93 -1.49"], "top_of_the_path": ["Pd -0.96 2.04 -0.37", "Mo 3.61 1.55 0.06", "S -3.22 3.61 1.46", "S -3.25 3.66 -1.59", "Mo 1.37 2.49 0.05", "S 1.86 0.82 1.63", "S 1.92 0.84 -1.57", "Mo -1.64 4.69 -0.05", "S -0.01 3.82 1.55", "S 0.03 3.82 -1.62", "Mo 1.54 4.95 0.04", "S 3.09 3.58 1.55", "S 3.10 3.57 -1.43", "Mo -1.72 -0.94 -0.11", "S -0.05 -1.73 1.49", "S 0.01 -1.75 -1.58", "Mo 1.67 -0.94 0.00", "S 3.26 -1.86 -1.54", "S -3.25 -1.84 1.51", "S -3.32 -1.91 -1.60", "S -4.94 0.84 1.56", "S -5.04 0.81 -1.64", "Mo -3.50 1.71 -0.10", "S -1.83 0.86 1.42", "S -2.08 0.71 -1.84"]}, "notes_on_the_results": {"doubts": ["The top is a crossing of two electronic states, and not a smooth saddle. Other functionals would put that crossing elsewhere, so their single points there are probably too low."]}, "run_times": ["relaxation with r²SCAN+rVV10 in our DFT code (3 atoms): 6 s on 8 vCPUs (AMD EPYC).", "starting structures, relaxed by the learned potential PET-MAD-S 1.6 (81 atoms): 48 s on 4 vCPUs (AMD EPYC).", "r²SCAN+rVV10 relaxations in our DFT code, with searches for lower electronic states, 9 runs (81 to 82 atoms): 88 to 194 s each on 16 vCPUs (AMD EPYC).", "a search for resting places and paths, by the learned potential PET-MAD-S 1.6 (82 atoms): 1,058 s on 8 vCPUs (AMD EPYC).", "r²SCAN+rVV10 climbing elastic band in our DFT code, with a search for lower electronic states at its top, 4 runs (82 atoms): 650 to 3,773 s each on 16 vCPUs (AMD EPYC).", "single points in our DFT code, with searches for lower electronic states, by r²SCAN+rVV10, rev-vdW-DF2, RPBE, 4 runs (1 to 82 atoms): 143 to 896 s each on 16 vCPUs (AMD EPYC).", "HSE06+rVV10 single point in our DFT code, started from r²SCAN+rVV10's, with searches for lower electronic states, 4 runs (1 to 82 atoms): 25 to 47 s each on one H200.", "single points in our DFT code, with searches for lower electronic states, by r²SCAN+rVV10 (81 atoms): 203 s on 16 vCPUs (AMD EPYC).", "r²SCAN+rVV10 relaxation of the solid metal in our DFT code (1 atoms): 8 s on 8 vCPUs (AMD EPYC)."]}